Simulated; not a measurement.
{"formula": "AgTaWO6", "space_group": "P-31c", "property": "refractive index and optical absorption", "method": {"name": "r²SCAN by independent particles, moved to HSE06's gap, without excitons, local fields, phonons or spin–orbit coupling", "program": "dft", "known_error": "In our tests on 54 crystals with direct gaps over 1.2 eV, it missed the refractive index measured below the gap by 3% on average, while Abbe numbers were about a quarter too high, and absorption near the edge was often only half the measured."}, "notes": ["If p, d or f levels of W form a band edge, spin–orbit coupling mixes them, which can brighten a weak or forbidden transition, though not one that parity forbids, and can shrink the spread between polarisations.", "The onsets share the error of HSE06's gap. In our tests on 25 oxides of early transition metals to which it gave 2 to 4 eV, HSE06 missed the measured gap, mostly an edge of absorption, by 0.4 eV on average, and was usually too wide.", "The remaining notes are on the crystal's structure and ground state.", "r²SCAN puts Cu's and Ag's filled d levels too high, so such a compound's gap is typically 0.8 to 1.5 eV too narrow, and can close."], "caution": "Some of these results are doubtful; see the notes after them.", "values": {"refractive_index_at_long_wavelengths": 2.26, "electronic_permittivity": 5.12, "refractive_index_at_589_nm": 2.38, "refractive_index_at_589_nm_by_polarisation": {"across c": 2.41, "along c": 2.33}, "birefringence_at_long_wavelengths": 0.094, "birefringence_at_589_nm": 0.082, "abbe_number": 13, "onset_of_direct_absorption_at_1_per_μm_eV": 3.21, "onset_above_band_gap_eV": 0.18, "onset_of_direct_absorption_at_10_per_μm_eV": 3.51, "direct_absorption_at_589_nm_per_μm": 0, "efficiency_of_an_ideal_solar_cell_0.5_μm_thick_by_direct_absorption_percent": 2.6}, "structure": {"cell": {"a": 5.239, "c": 10.028}, "sites": [["Ag", "2b", 0, 0, 0], ["Ta", "2c", "1/3", "2/3", 0.25], ["W", "2d", "2/3", "1/3", 0.25], ["O", "12i", 0.0089, 0.3867, 0.6428]], "relaxed_in": "r²SCAN", "starting_structure": "a calculated one from the Alexandria database"}, "ground_state": {"method": "r²SCAN", "program": "dft", "energy_above_hull_meV_per_atom": 73, "magnetic_order": "none"}, "notes_on_the_results": {"notes": ["Every transition is moved up by 1.07 eV, which makes the least direct gap 3.19 eV, as in HSE06. The band gap in HSE06 is 3.03 eV, and without phonons nothing is absorbed between the two.", "The transition across r²SCAN's least direct gap, at M, is forbidden or nearly so: its Kane energy 2|p|²/m is under 0.01 eV. The first transition at that point whose mean Kane energy is 1 eV or more lies 2.53 eV higher.", "Some polarisation reaches 1 per μm at 3.19 eV, and at 3.29 eV all of them do, a spread of 0.10 eV. By axis, it is first reached at 3.29 eV across c and 3.19 eV along c.", "Up to 10 eV, the mean ε₂, smoothed by 0.1 eV, has peaks of 5.7 at 4.0 eV, 6.4 at 5.9 eV, 4.6 at 7.5 eV and 3.9 at 9.2 eV.", "Sunlight (AM1.5G) offers 1.7 mA/cm² above the band gap of 3.03 eV, of which a film 500 nm thick on a mirror, with no reflection at its front, absorbs 1.0 by direct transitions. With only the radiative loss of a perfect absorber with that gap, a film's efficiency would be 2.6%.", "Spin–orbit coupling, which is left out, narrows the least direct gap by 0.07 eV, and may move the onsets by as much."]}, "run_times": {"this_property": ["HSE06 single point with band energies (18 atoms, 48 k-points, bands at 4 k-points): 26 s on 16 vCPUs (AMD EPYC).", "r²SCAN single point with independent-particle optics (18 atoms, 75 k-points, 155 bands, k·p interpolation between the k-points): 61 s on 4 vCPUs (AMD EPYC).", "r²SCAN single point with independent-particle optics (18 atoms, 75 k-points, 1 k-point for the optics, 46 empty bands): 16 s on 4 vCPUs (AMD EPYC).", "Together these used 12 vCPU-minutes."]}}